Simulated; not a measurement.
{"formula": "BaAu2S2", "space_group": "I4_1/amd", "property": "Seebeck coefficient against doping and temperature", "of": {"carriers": "electrons"}, "method": {"name": "Boltzmann equation at a constant relaxation time, on HSE06's bands with spin–orbit coupling, as our own script fitted them to its levels and r²SCAN's", "program": "The DFT code and BoltzTraP2 26.3.1"}, "notes": ["BoltzTraP2 interpolated the bands from 132 k-points that symmetry leaves distinct, and misses further points near the edges by about 2 meV.", "Each mass is that of one parabolic band with as many electrons and the same conductivity or Seebeck coefficient.", "The values without an axis are for grains of all orientations side by side.", "While one sign of carrier conducts, the coefficient depends on how the relaxation time changes with energy, and not on its length. The second set of values has scattering in proportion to the density of states, which in doped crystals missed measurements by more, nearly always falling short, and sometimes had the wrong sign.", "Doping only moves the Fermi level in the static crystal's bands, which is crude at 10²¹ per cm³. Phonon drag and polarons are left out, and whether the crystal can be so doped or so heated isn't calculated.", "The remaining notes are on the crystal's structure and ground state.", "The gap in r²SCAN+rVV10 is typically 20 to 30% too narrow, by our tests."], "caution": "Some of these results are doubtful; see the notes after them.", "values": {"net_doping_per_cm3": [1e+18, 1e+19, 1e+20, 1e+21], "seebeck_coefficient_microvolt_per_K": {"300 K": [-470, -274, -104, -31], "600 K": [-560, -363, -178, -59], "900 K": [-618, -420, -230, -84]}, "seebeck_coefficient_with_scattering_by_density_of_states_microvolt_per_K": {"300 K": [-428, -234, -74, -13], "600 K": [-511, -314, -132, -27], "900 K": [-561, -363, -174, -42]}, "seebeck_coefficient_by_axis_microvolt_per_K": {"a": {"300 K": [-471, -276, -107, -35], "600 K": [-565, -368, -184, -68], "900 K": [-626, -429, -239, -97]}, "c": {"300 K": [-470, -274, -102, -25], "600 K": [-556, -358, -172, -46], "900 K": [-608, -410, -219, -65]}}, "conductivity_over_relaxation_time_1e18_per_ohm_m_s": {"300 K": [0.059, 0.6, 6.0, 58], "600 K": [0.06, 0.6, 6.0, 57], "900 K": [0.06, 0.6, 5.9, 56]}, "conductivity_over_relaxation_time_by_axis_1e18_per_ohm_m_s": {"a": {"300 K": [0.045, 0.45, 4.6, 51], "600 K": [0.046, 0.46, 4.7, 51], "900 K": [0.047, 0.47, 4.8, 51]}, "c": {"300 K": [0.088, 0.89, 8.9, 73], "600 K": [0.087, 0.87, 8.6, 70], "900 K": [0.084, 0.84, 8.2, 66]}}, "fermi_level_above_the_conduction_band_bottom_eV": {"300 K": [-0.08, -0.01, 0.09, 0.4], "600 K": [-0.21, -0.08, 0.06, 0.39], "900 K": [-0.36, -0.18, 0.02, 0.38]}, "conductivity_mass_in_electron_masses": {"300 K": [0.47, 0.47, 0.47, 0.48], "600 K": [0.47, 0.47, 0.47, 0.49], "900 K": [0.47, 0.47, 0.47, 0.5]}, "seebeck_mass_in_electron_masses": {"300 K": [0.84, 0.83, 0.82, 1.0], "600 K": [0.84, 0.84, 0.85, 1.0], "900 K": [0.87, 0.87, 0.89, 0.98]}, "highest_power_factor_over_relaxation_time_1e10_W_per_m_K2_s": {"300 K": 6.7, "600 K": 22, "900 K": 42}, "doping_at_that_power_factor_per_cm3": {"300 K": 7e+19, "600 K": 5e+20, "900 K": 5e+20}, "seebeck_coefficient_at_that_power_factor_microvolt_per_K": {"300 K": -130, "600 K": -89, "900 K": -116}, "with_a_coefficient_of_at_least_100_microvolt_per_K": {"highest_power_factor_over_relaxation_time_1e10_W_per_m_K2_s": {"600 K": 22}, "doping_at_that_power_factor_per_cm3": {"600 K": 4e+20}, "seebeck_coefficient_at_that_power_factor_microvolt_per_K": {"600 K": -101}}, "gap_of_these_bands_eV": 2.36}, "structure": {"origin_choice": 2, "cell": {"a": 6.411, "c": 12.801}, "sites": [["Ba", "4a", 0, 0.75, 0.125], ["Au", "8d", 0, 0, 0.5], ["S", "8e", 0, 0.25, 0.1201]], "relaxed_in": "r²SCAN+rVV10", "starting_structure": "a measured one from the Crystallography Open Database"}, "ground_state": {"method": "r²SCAN+rVV10", "program": "dft", "energy_above_hull_meV_per_atom": 0, "magnetic_order": "none"}, "notes_on_the_results": {"notes": ["The bands are r²SCAN's, corrected by a fit to HSE06's own levels at 35 k-points. Near the edges the fit misses a point that is left out of it by about 3 meV, on average.", "The bands have a gap of 2.36 eV, against a gap of 1.74 eV in r²SCAN with spin–orbit coupling.", "Within 0.3 eV of their bottom, the conduction bands have minima at the zone-boundary point k = (0, 0, 1) (one valley, shared by 2 bands) and at Γ (one valley, 0.19 eV higher). Here k is in the reciprocal axes of the conventional cell. Valleys with a barrier of under 15 meV between them count as one.", "The highest power factor is sought among the dopings of 10¹⁷ to 10²¹ per cm³ that give the coefficient the carriers' own sign, and leave the Fermi level within 0.5 eV of the gap. At 600 K its coefficient is under 100 μV/K in size, so the carriers' own conduction of heat would leave a poor thermoelectric."], "on_the_method": {"known_error": "In our only tests with gaps over 1 eV in r²SCAN, on three oxides and TiCoSb, whose gaps reach 2.2 eV, it fell short of all 14 measured coefficients, typically by a third."}}, "run_times": {"this_property": ["r²SCAN single point, 2 runs (10 atoms): 5 s (32 k-points) and 11 s (147 k-points) on 4 vCPUs (Intel Xeon 6975P-C).", "r²SCAN single point with band energies, 2 runs (10 atoms, 32 k-points): 7 s (bands at 6 k-points) and 10 s (bands at 40 k-points) on 4 vCPUs (Intel Xeon 6975P-C).", "r²SCAN+SOC single point with band energies, 3 runs (10 atoms, 32 k-points): from 13 s (bands at 20 k-points) to 29 s (bands at 68 k-points) on 16 vCPUs (AMD EPYC), summing to 70 s.", "r²SCAN+SOC single point with band energies (10 atoms, 32 k-points, bands at 5 k-points): 21 s on 4 vCPUs (AMD EPYC).", "Gaussian-process model of a hybrid's correction to the bands, 3 runs: 1 s each on 4 vCPUs (Intel Xeon), summing to 3 s.", "HSE06+SOC single point with band energies, 2 runs (10 atoms, 16 k-points, light settings): 1.7 min (bands at 12 k-points) and 3.2 min (bands at 18 k-points) on 16 vCPUs (AMD EPYC).", "BoltzTraP2, band interpolation and Boltzmann transport (10 atoms, 9 bands, 132 irreducible k-points): 4 s on 4 vCPUs (Intel Xeon).", "BoltzTraP2, band interpolation and search for valleys (10 atoms, 9 bands, 132 irreducible k-points): 2 s on 4 vCPUs (Intel Xeon).", "Together these used 1.7 vCPU-hours."]}}